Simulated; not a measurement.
{"material": "Pnnm Pd₂B(101) on C2/c Ta₆S(001)", "family": "joints between two conductors", "design": {"substrate": "Ta6S", "film": "Pd2B", "fit": 1}, "method": "One abrupt interface between two stoichiometric slabs in vacuum, at 0 K, with the film strained to the substrate. Indices are on the axes of each space group's standard setting. Each crystal was relaxed beforehand in r²SCAN+rVV10 in VASP. The learned potential PET-MAD ranked its faces and endings, and with D3 chose the arrangement, and but for magnetic metals and some other magnets set the film's thinning and inner displacements and each slab's far face, which DFT holds as they are. r²SCAN+rVV10 in our DFT code (PAW, 480 eV, dipole correction) relaxed up to 6 Å on each side of the interface, and the same atoms of each slab alone, for up to three pairs of endings. The values are those of the pair with the highest work of separation less the cost of its two cuts, which is the potential's less what the bare slabs gain in DFT.", "check_against_measurements": {"summary": "The works were compared with published values for 30 pairs. The 6 pairs of solid elements, whose values rest on estimated surface energies, were 0.27 J/m² off (root mean square), but the 24 of a metal on a carbide, nitride or boride, mostly measured as liquid drops and then raised by 28% (the median by which the solid metals' calculated surface energies exceed their liquids' measured surface tensions), were 1.3 J/m² too high on average, and their differences hardly beat predicting none (1.15 against 1.26 J/m²). The work functions of 41 faces, nearly all of elements, were 0.31 eV off, and 0.11 eV too low on average. Works between other compounds, and the distance, are unchecked. About a fifth of the library was added after this comparison: most of its magnets, ordered alloys and semimetals, every crystal of over 24 atoms, and those with Pr, Nd or a noble gas.", "properties": {"work of separation": {"bar": "missed, with an error in a change of 1.18 J/m², against a bar of 0.45 and 1.44 for predicting no change", "least_change_taken_as_resolved": "1.45 J/m²"}, "contact potential": {"bar": "missed, with an error in a change of 0.41 eV, against a bar of 0.30 and 0.82 for predicting no change", "least_change_taken_as_resolved": "0.45 eV"}}}, "warnings": ["Only those faces of Ta₆S that have small cells were tried, so it may have one of lower energy.", "Nothing tests how far the two crystals would react in time, or whether this interface could be grown. Other faces, endings or oxygen contents can give very different values."], "caution": "Some of these results are doubtful; see the notes after them.", "substrate": {"formula": "Ta6S", "space_group": "C2/c", "lattice_lengths_A": [14.161, 5.256, 14.791], "face": "(001)", "cells_in_the_ending": 1, "outer_planes_before_relaxing": "Ta, Ta₂ at 1.0 Å, Ta₂ at 1.9 Å, Ta₂ at 2.8 Å (the cut goes through a plane of Ta₂, and leaves it partly filled, with Ta)", "on_the_relaxed_bare_face": "each element's outermost atom lies at a depth of 0.0 Å for Ta and 4.4 Å for S", "bare_work_function_eV": 3.7}, "film": {"formula": "Pd2B", "space_group": "Pnnm", "lattice_lengths_A": [4.702, 5.133, 3.137], "face": "(101)", "cells_in_the_ending": 1, "outer_planes_before_relaxing": "Pd₂, B₂ at 0.7 Å, Pd₂ at 1.3 Å, Pd₂ at 2.6 Å", "on_the_relaxed_bare_face": "each element's outermost atom lies at a depth of 0.0 Å for Pd and 0.4 Å for B", "note": "The lattice lengths are the unstrained crystal's, and the bare levels the strained film's.", "bare_work_function_eV": 5.12}, "fit": "4 cells of Pd₂B(101) on 3 of Ta₆S(001), with [1-1-1] along [110], in 111.7 Å² and 204 atoms; the film is strained by +0.3% and −4.1% in the plane and +2.7% along its normal", "values": {"work_of_separation_J_per_m2": 4.72, "shortest_distance_across_A": 2.24, "contact_potential_eV": 1.42}, "standard_errors": {}, "definitions": {"work_of_separation_J_per_m2": "The energy to part the interface into two relaxed slabs, with the film still strained.", "shortest_distance_across_A": "The shortest distance between an atom of the substrate and one of the film.", "contact_potential_eV": "The film's work function less the substrate's, on the bare faces that join."}, "search": ["the learned potential PET-MAD, with D3's dispersion, relaxed 32 placings of 2 pairs of endings, and has a work of separation of 4.98 J/m² for this one", "Ta₆S ends, before relaxing and in one cell of its face, in Ta, Ta₂ at 1.0 Å, Ta₂ at 1.9 Å, Ta₂ at 2.8 Å (the cut goes through a plane of Ta₂, and leaves it partly filled, with Ta)", "Pd₂B ends, before relaxing and in one cell of its face, in Pd₂, B₂ at 0.7 Å, Pd₂ at 1.3 Å, Pd₂ at 2.6 Å"], "other_endings": [], "bonding": "shortest distance across 2.24 Å (B–Ta, the film's atom first); contacts within 1.17 times their covalent radii and 0.7 Å of both atoms' shortest: B–Ta 22.4 per nm² at 2.24–2.90 Å, Pd–Ta 33.1 per nm² at 2.49–3.19 Å", "structure": {"cell_A": [[-2.628, 7.08, 0.0], [-13.141, -7.08, 0.0], [0.0, 0.0, 38.4]], "symbols": "Ta Ta S S Ta Ta Ta Ta Ta Ta Ta Ta Ta Ta Ta Ta S S Ta Ta Ta Ta Ta Ta Ta Ta Ta Ta Ta Ta S S Ta Ta Ta Ta Ta Ta Ta Ta Ta Ta Ta Ta S S Ta Ta Ta Ta Ta Ta Ta Ta Ta Ta Ta Ta S S Ta Ta Ta Ta Ta Ta Ta Ta Ta Ta Ta Ta S S Ta Ta Ta Ta Ta Ta Ta Ta Ta Ta Pd Pd B B Pd Pd Pd Pd B B Pd Pd Pd Pd B B Pd Pd Pd Pd B B Pd Pd Pd Pd B B Pd Pd Pd Pd B B Pd Pd Pd Pd B B Pd Pd Pd Pd B B Pd Pd Pd Pd B B Pd Pd Pd Pd B B Pd Pd Pd Pd B B Pd Pd Pd Pd B B Pd Pd Pd Pd B B Pd Pd Pd Pd B B Pd Pd Pd Pd B B Pd Pd Pd Pd B B Pd Pd Pd Pd B B Pd Pd Pd Pd B B Pd Pd Pd Pd B B Pd Pd Pd Pd B B Pd Pd", "substrate_atoms": 84, "positions_from_the_learned_potential_A": [[-5.9, 0.22, 6.65], [-8.23, 1.58, 7.47], [-4.99, -1.96, 6.89], [-5.64, 2.19, 7.9], [-4.47, 5.46, 8.31], [-4.41, -0.2, 8.86], [-7.12, 3.84, 8.94], [-7.04, 0.84, 9.87], [-4.33, 2.87, 9.94], [-5.75, 5.35, 10.87], [-5.75, -1.66, 10.9], [-9.56, 0.83, 11.73], [-7.11, 2.9, 11.85], [-1.85, -0.11, 12.77], [-4.4, 3.84, 12.89], [-4.43, -1.52, 13.52], [-5.69, 1.77, 13.54], [-4.61, 5.43, 14.62], [-8.71, 1.71, 14.67], [-6.06, 3.4, 15.31], [-6.0, 0.29, 15.44], [-5.98, -2.71, 16.41], [-3.48, -0.65, 16.26], [-7.39, 1.85, 17.27], [-4.72, 1.81, 17.4], [-6.1, 4.48, 18.11], [-3.42, 6.3, 18.34], [-8.7, 3.51, 19.24], [-0.65, 0.22, 6.65], [-2.98, 1.58, 7.47], [-2.36, 5.12, 6.89], [-13.52, -4.89, 7.9], [-12.35, -1.62, 8.31], [-14.93, -0.2, 8.86], [-1.87, 3.84, 8.94], [-1.78, 0.84, 9.87], [-12.22, -4.21, 9.94], [-13.63, -1.73, 10.87], [-3.12, 5.42, 10.9], [-4.31, 0.83, 11.73], [-1.85, 2.9, 11.85], [-12.37, -0.11, 12.77], [-12.28, -3.24, 12.89], [-14.94, -1.52, 13.52], [-13.61, -5.3, 13.58], [-12.59, -1.66, 14.64], [-3.37, 1.75, 14.72], [-13.93, -3.72, 15.43], [-0.76, 0.3, 15.5], [-3.36, 4.27, 16.4], [-14.04, -0.69, 16.35], [-2.08, 1.77, 17.6], [-12.55, -5.3, 17.52], [-13.99, -2.68, 18.2], [-11.42, -0.75, 18.31], [-3.67, 3.64, 19.21], [-11.16, 0.22, 6.65], [-10.86, -5.5, 7.47], [-10.25, -1.96, 6.89], [-10.89, 2.19, 7.9], [-7.09, -1.62, 8.31], [-9.67, -0.2, 8.86], [-9.75, -3.24, 8.94], [-12.29, 0.84, 9.87], [-9.59, 2.87, 9.94], [-8.38, -1.73, 10.87], [-11.0, -1.66, 10.9], [-12.19, -6.25, 11.73], [-9.74, -4.18, 11.85], [-7.11, -0.11, 12.77], [-7.03, -3.24, 12.89], [-9.68, -1.52, 13.52], [-10.99, 1.77, 13.56], [-7.32, -1.64, 14.64], [-11.33, -5.39, 14.73], [-8.7, -3.67, 15.33], [-11.31, 0.29, 15.47], [-11.25, -2.79, 16.39], [-8.79, -0.6, 16.28], [-9.96, -5.27, 17.47], [-10.01, 1.89, 17.41], [-8.62, -2.53, 18.08], [-5.9, -0.67, 18.39], [-11.17, -3.37, 19.25], [-3.07, 4.3, 31.75], [-5.05, 2.03, 31.73], [-5.06, 4.05, 31.31], [-3.72, 0.51, 31.32], [-2.41, 1.92, 30.58], [-2.51, -1.09, 30.58], [-4.47, 0.58, 29.25], [-4.45, 3.61, 29.25], [-6.44, 0.29, 28.59], [-3.17, 2.06, 28.59], [-1.85, 3.52, 27.9], [-1.9, 0.5, 27.9], [-3.9, 2.17, 26.6], [-5.84, -0.12, 26.61], [-5.87, 1.88, 25.92], [-2.58, 3.65, 25.92], [-3.24, -0.18, 25.23], [-1.3, 2.1, 25.23], [-3.33, 3.85, 23.98], [-5.2, 1.49, 23.98], [-5.29, 3.6, 23.31], [-4.0, -0.06, 23.13], [-2.5, 1.36, 22.8], [-5.29, 5.53, 22.52], [-5.14, 0.34, 21.31], [-4.41, 2.92, 21.6], [-4.86, 5.35, 20.24], [-3.49, -0.11, 18.37], [-1.74, 2.84, 20.63], [-2.7, 0.3, 20.23], [-9.64, 0.76, 31.75], [-11.62, -1.51, 31.73], [-11.63, 0.51, 31.31], [-10.29, -3.03, 31.32], [-8.98, -1.62, 30.58], [-9.08, -4.63, 30.58], [-11.04, -2.96, 29.25], [-11.02, 0.07, 29.25], [-13.01, -3.25, 28.59], [-9.74, -1.48, 28.59], [-8.42, -0.02, 27.9], [-8.47, -3.04, 27.9], [-10.47, -1.37, 26.6], [-12.41, -3.66, 26.61], [-12.44, -1.66, 25.92], [-9.15, 0.11, 25.92], [-9.81, -3.72, 25.23], [-7.87, -1.44, 25.23], [-9.92, 0.16, 23.94], [-11.77, -2.07, 23.93], [-11.87, -0.17, 23.09], [-10.55, -3.75, 23.29], [-9.32, -2.33, 22.42], [-11.84, 1.83, 22.63], [-11.68, -4.14, 21.62], [-10.84, -0.44, 21.14], [-10.85, 1.09, 19.55], [-9.56, -1.75, 20.09], [-8.72, 0.13, 19.1], [-8.66, -4.06, 20.21], [-11.61, -4.55, 31.75], [-0.46, 0.26, 31.73], [-13.6, -4.8, 31.31], [-14.89, -1.26, 31.32], [-13.58, 0.15, 30.58], [-13.68, -2.86, 30.58], [-2.5, 5.89, 29.25], [-13.0, -5.24, 29.25], [-4.47, 5.6, 28.59], [-14.34, 0.29, 28.59], [-10.39, -5.33, 27.9], [-13.07, -1.27, 27.9], [-12.44, -6.68, 26.6], [-3.87, 5.19, 26.61], [-1.27, 0.11, 25.92], [-11.13, -5.2, 25.92], [-14.41, -1.95, 25.23], [-12.47, 0.33, 25.23], [-11.96, -5.13, 24.07], [-0.59, -0.28, 23.9], [-13.51, -5.68, 22.54], [-1.97, 5.26, 23.17], [-13.88, -0.26, 22.58], [-13.9, -3.45, 22.93], [-2.84, 5.31, 21.21], [-13.06, -6.26, 20.5], [-13.26, -4.43, 19.48], [-13.98, -0.2, 18.52], [-13.07, 0.91, 20.06], [-13.13, -1.91, 20.54], [-5.04, -1.01, 31.75], [-7.03, -3.28, 31.73], [-7.03, -1.26, 31.31], [-8.32, 2.28, 31.32], [-7.01, 3.69, 30.58], [-7.11, 0.68, 30.58], [-9.07, 2.35, 29.25], [-6.43, -1.7, 29.25], [-11.04, 2.06, 28.59], [-7.77, 3.83, 28.59], [-3.82, -1.79, 27.9], [-6.5, 2.27, 27.9], [-5.87, -3.14, 26.6], [-10.44, 1.65, 26.61], [-7.84, -3.43, 25.92], [-4.55, -1.66, 25.92], [-7.84, 1.59, 25.23], [-5.9, 3.87, 25.23], [-5.28, -1.58, 23.85], [-7.22, -3.85, 23.93], [-7.25, -2.01, 22.9], [-8.62, 1.66, 23.3], [-7.13, 3.01, 22.56], [-7.38, 0.08, 22.74], [-9.14, 1.74, 21.3], [-7.35, -1.64, 20.62], [-7.2, 0.52, 20.62], [-6.17, -3.01, 21.81], [-4.43, -2.07, 20.57], [-6.31, 2.24, 19.76]], "relaxed_positions_A": [[-5.9, 0.22, 6.65], [-8.23, 1.58, 7.47], [-4.99, -1.96, 6.89], [-5.64, 2.19, 7.9], [-4.47, 5.46, 8.31], [-4.41, -0.2, 8.86], [-7.12, 3.84, 8.94], [-7.04, 0.84, 9.87], [-4.33, 2.87, 9.94], [-5.75, 5.35, 10.87], [-5.75, -1.66, 10.9], [-9.56, 0.83, 11.73], [-7.11, 2.9, 11.85], [-1.85, -0.11, 12.77], [-4.4, 3.84, 12.89], [-4.43, -1.52, 13.52], [-5.68, 1.77, 13.55], [-4.64, 5.42, 14.65], [-8.73, 1.69, 14.71], [-6.1, 3.41, 15.33], [-6.01, 0.3, 15.47], [-5.99, -2.68, 16.45], [-3.49, -0.68, 16.3], [-7.4, 1.86, 17.29], [-4.74, 1.82, 17.43], [-6.09, 4.53, 18.24], [-3.38, 6.27, 18.43], [-8.66, 3.5, 19.26], [-0.65, 0.22, 6.65], [-2.98, 1.58, 7.47], [-2.36, 5.12, 6.89], [-13.52, -4.89, 7.9], [-12.35, -1.62, 8.31], [-14.93, -0.2, 8.86], [-1.87, 3.84, 8.94], [-1.78, 0.84, 9.87], [-12.22, -4.21, 9.94], [-13.63, -1.73, 10.87], [-3.12, 5.42, 10.9], [-4.31, 0.83, 11.73], [-1.85, 2.9, 11.85], [-12.37, -0.11, 12.77], [-12.28, -3.24, 12.89], [-14.94, -1.52, 13.52], [-13.6, -5.32, 13.59], [-12.61, -1.66, 14.66], [-3.39, 1.71, 14.76], [-13.93, -3.75, 15.46], [-0.75, 0.26, 15.55], [-3.35, 4.28, 16.4], [-14.05, -0.76, 16.43], [-2.1, 1.71, 17.59], [-12.53, -5.33, 17.63], [-13.96, -2.79, 18.24], [-11.44, -0.74, 18.34], [-3.62, 3.59, 19.18], [-11.16, 0.22, 6.65], [-10.86, -5.5, 7.47], [-10.25, -1.96, 6.89], [-10.89, 2.19, 7.9], [-7.09, -1.62, 8.31], [-9.67, -0.2, 8.86], [-9.75, -3.24, 8.94], [-12.29, 0.84, 9.87], [-9.59, 2.87, 9.94], [-8.38, -1.73, 10.87], [-11.0, -1.66, 10.9], [-12.19, -6.25, 11.73], [-9.74, -4.18, 11.85], [-7.11, -0.11, 12.77], [-7.03, -3.24, 12.89], [-9.68, -1.52, 13.52], [-10.99, 1.77, 13.56], [-7.32, -1.65, 14.65], [-11.34, -5.41, 14.81], [-8.73, -3.66, 15.35], [-11.34, 0.29, 15.5], [-11.27, -2.78, 16.42], [-8.82, -0.62, 16.29], [-9.97, -5.25, 17.5], [-10.02, 1.89, 17.45], [-8.6, -2.5, 18.1], [-5.96, -0.66, 18.45], [-11.11, -3.34, 19.31], [-3.11, 4.26, 31.8], [-5.1, 1.99, 31.78], [-5.1, 4.01, 31.37], [-3.77, 0.47, 31.38], [-2.45, 1.88, 30.64], [-2.56, -1.13, 30.64], [-4.51, 0.54, 29.31], [-4.5, 3.57, 29.3], [-6.49, 0.25, 28.65], [-3.22, 2.02, 28.65], [-1.9, 3.48, 27.96], [-1.94, 0.46, 27.96], [-3.95, 2.13, 26.66], [-5.88, -0.16, 26.66], [-5.91, 1.84, 25.97], [-2.63, 3.61, 25.97], [-3.28, -0.22, 25.29], [-1.34, 2.06, 25.29], [-3.37, 3.78, 24.03], [-5.25, 1.45, 24.02], [-5.34, 3.54, 23.37], [-4.04, -0.11, 23.23], [-2.63, 1.36, 22.83], [-5.3, 5.5, 22.66], [-5.04, 0.37, 21.38], [-4.57, 2.99, 21.56], [-4.91, 5.07, 20.42], [-3.6, -0.06, 18.45], [-1.8, 2.68, 20.62], [-2.61, 0.07, 20.24], [-9.68, 0.72, 31.8], [-11.67, -1.55, 31.78], [-11.67, 0.47, 31.37], [-10.34, -3.07, 31.38], [-9.02, -1.66, 30.64], [-9.13, -4.67, 30.64], [-11.08, -3.0, 29.31], [-11.07, 0.03, 29.3], [-13.06, -3.29, 28.65], [-9.79, -1.52, 28.65], [-8.47, -0.06, 27.96], [-8.51, -3.08, 27.96], [-10.52, -1.41, 26.66], [-12.45, -3.7, 26.66], [-12.48, -1.7, 25.97], [-9.2, 0.07, 25.97], [-9.85, -3.76, 25.29], [-7.91, -1.48, 25.29], [-9.96, 0.12, 23.99], [-11.83, -2.12, 23.99], [-11.9, -0.2, 23.18], [-10.59, -3.77, 23.32], [-9.36, -2.34, 22.5], [-11.94, 1.8, 22.63], [-11.76, -4.09, 21.63], [-10.94, -0.5, 21.21], [-10.84, 1.04, 19.67], [-9.6, -1.7, 20.1], [-8.71, 0.18, 19.14], [-8.65, -4.12, 20.17], [-11.65, -4.59, 31.8], [-0.5, 0.22, 31.78], [-13.64, -4.84, 31.37], [-14.94, -1.3, 31.38], [-13.62, 0.11, 30.64], [-13.73, -2.9, 30.64], [-2.54, 5.85, 29.31], [-13.04, -5.28, 29.3], [-4.52, 5.56, 28.65], [-14.39, 0.25, 28.65], [-10.44, -5.37, 27.96], [-13.11, -1.31, 27.96], [-12.49, -6.72, 26.66], [-3.91, 5.15, 26.66], [-1.31, 0.07, 25.97], [-11.17, -5.24, 25.97], [-14.45, -1.99, 25.29], [-12.51, 0.29, 25.29], [-11.99, -5.15, 24.09], [-0.62, -0.28, 23.95], [-13.66, -5.64, 22.71], [-2.05, 5.24, 23.25], [-13.9, -0.34, 22.65], [-13.97, -3.46, 22.9], [-2.83, 5.21, 21.25], [-13.03, -6.32, 20.66], [-13.16, -4.41, 19.71], [-13.95, -0.36, 18.66], [-13.1, 0.96, 20.06], [-13.2, -1.9, 20.5], [-5.08, -1.05, 31.8], [-7.07, -3.32, 31.78], [-7.07, -1.3, 31.37], [-8.37, 2.24, 31.38], [-7.05, 3.65, 30.64], [-7.16, 0.64, 30.64], [-9.11, 2.31, 29.31], [-6.47, -1.74, 29.3], [-11.09, 2.02, 28.65], [-7.82, 3.79, 28.65], [-3.87, -1.83, 27.96], [-6.54, 2.23, 27.96], [-5.92, -3.18, 26.66], [-10.48, 1.61, 26.66], [-7.88, -3.47, 25.97], [-4.6, -1.7, 25.97], [-7.88, 1.55, 25.29], [-5.94, 3.83, 25.29], [-5.35, -1.61, 23.92], [-7.28, -3.91, 23.96], [-7.31, -2.03, 23.01], [-8.63, 1.59, 23.36], [-7.23, 3.02, 22.69], [-7.37, 0.08, 22.72], [-9.22, 1.73, 21.37], [-7.45, -1.71, 20.69], [-7.03, 0.34, 20.58], [-6.34, -3.13, 21.84], [-4.49, -2.1, 20.7], [-6.36, 2.12, 19.76]], "largest_force_eV_per_A": 0.053}, "notes_on_the_results": {"warnings": ["The joined cell has rearranged, moving an atom of B in Pd₂B by 2.7 Å, and another search could end elsewhere.", "The crystals have begun to react or mix, and the values include that. These atoms have lost at least half of their shortest bonds to their own crystal, and are bonded to the other: 2 B of Pd₂B (from Pd to Ta) and 2 Pd of Pd₂B (from B to Ta)."]}, "run_times": ["structure search with the learned potential PET-MAD and D3 (204 atoms): 645 s on 16 vCPUs (AMD EPYC).", "r²SCAN+rVV10 relaxation of a slab in our DFT code, 3 runs (84 to 204 atoms): 85 to 864 s each on 16 vCPUs (AMD EPYC, Intel Xeon).", "r²SCAN+rVV10 single point of a slab in our DFT code, 3 runs (84 to 204 atoms): 39 to 435 s each on 16 vCPUs (AMD EPYC, Intel Xeon)."]}